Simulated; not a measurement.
{"formula": "La3NiC4", "space_group": "C2/m", "property": "optical response and colour of a metal", "method": {"name": "r²SCAN", "program": "dft", "known_error": "In our tests on 21 metals, its reflectance near 633 nm missed the measured one by 4 percentage points in the median, but by 19 to 28 in copper, TiN and AuAl₂, and in an earlier test by 38 in VN."}, "notes": ["The spectrum is that of independent particles, without local fields or spin–orbit coupling. The free electrons' damping isn't calculated, but taken as 0.1 eV. The transitions between bands are smeared by 0.1 eV, and their lifetimes, which would smooth peaks and dips, are left out.", "A reflectance is a flat surface's at normal incidence, and the colour is that of its mirror reflection in daylight. They and ε are means over polarisations. The film is free-standing and has that mean ε, and the sunlight is AM1.5G. The sphere is far smaller than the wavelength, and a value for a range is a mean over photon energy.", "r²SCAN misplaces the f levels of La, so the transitions from or to them are unreliable.", "The lowest plasmon is taken as the first energy at which ε₁ rises through zero with an ε₂ under 2, or under 5 if that zero is sharp. The strongest peak of energy loss can lie far higher. Over 8 eV ε₁ often grazes zero, so the plasmon can be many eV wide, and another zero could have counted. Its energy hasn't been tested against measurement."], "structure": {"cell": {"a": 16.391, "b": 3.868, "c": 4.425, "beta": 99.68}, "sites": [["La", "2a", 0, 0, 0], ["La", "4i", 0.1758, 0, 0.7106], ["Ni", "2d", 0, 0.5, 0.5], ["C", "4i", 0.3373, 0, 0.7794], ["C", "4i", 0.4061, 0, 0.6574]], "relaxed_in": "r²SCAN", "starting_structure": "a calculated one from the Alexandria database"}, "values": {"unscreened_plasma_energy_of_free_electrons_eV": 3.23, "least_unscreened_plasma_energy_over_polarisations_eV": 2.68, "polarisation_of_plasmon_and_onset": "in the direction in which the crystal conducts best", "lowest_plasmon_eV": 13.12, "interband_onset_eV": null, "reflectance_percent": {"450 nm": 36, "550 nm": 45, "633 nm": 54, "650 nm": 54}, "permittivity_at_633_nm": {"ε1": -4.5, "ε2": 9.8}, "interband_ε2": {"0.5 eV": 35, "0.75 eV": 41, "1 eV": 36, "1.25 eV": 26, "1.5 eV": 18, "2 eV": 9.2, "3 eV": 6.9, "5 eV": 5.2}, "plasmonic_quality_−ε1/ε2_at_633_nm": 0.46, "colour_CIELAB": {"L*": 73, "a*": 7, "b*": 11, "C*": 13}, "sunlight_absorbed_by_an_opaque_piece_percent": 47, "daylight_through_a_10_nm_film_percent": 47, "width_of_hyperbolic_range_eV": 0.0, "absorption_of_a_small_sphere_in_water_um2_per_um3": {"400 to 700 nm": 26, "700 to 1350 nm": 6.7}, "mean_interband_ε2_from_800_to_2500_nm": 32}, "ground_state": {"method": "r²SCAN", "program": "dft", "energy_above_hull_meV_per_atom": 6, "magnetic_order": "none"}, "notes_on_the_results": {"notes": ["The free electrons' plasma energy is 3.23 eV (4.0 at 13° from a, 2.9 at 23° from c and 2.7 along b). The plasmon is given for light polarised in the direction in which the crystal conducts best. That polarisation's ε₁ first rises through zero at 3.63 eV, but with an ε₂ of 5.3 that is too damped to count as a plasmon. The lowest zero that is sharp, or has little loss, is the plasmon at 13.12 eV.", "Up to 8 eV, the mean ε₂ of the transitions between bands has local peaks of 7.2 at 4.3 eV and 6.9 at 6.0 eV. For light polarised in the direction in which the crystal conducts best, the ε₂ of the transitions between bands is already over 1 at 0.3 eV, the lowest energy that is looked at, so no onset is given. A clear window, in which it stays under 1 just above the plasmon, is looked for only where the plasmon lies under 5 eV.", "At 633 nm, by axis, ε is −12 + 9.4i at 10° from a, −1.6 + 10i along b and 0.49 + 9.6i at 20° from c. Depending on the polarisation, the reflectance runs from 42 to 72%, a contrast of 31 points by the unrounded values.", "Between 0.5 and 5 eV, a small sphere of it in water absorbs with its most prominent peak at 2.33 eV, where its cross-section for each volume is 33 μm² per μm³ and ε is −3.2 + 4.6i for the polarisation that absorbs most. By 5 eV that cross-section has risen further, to 56. The sphere's plasmon needs ε₁ near −3.5 and a small ε₂.", "From 1.89 eV to 3.66 eV, ε₁ is negative for one polarisation and positive for another, and that is the widest of several such stretches. But to count as hyperbolic it has to be larger in size than ε₂ in both, and no such range is 0.05 eV wide. Within that stretch it comes nearest at 3.32 eV, where ε is −2.3 + 7.1i at 26° from a and 2.3 + 5.0i at 36° from c."]}, "run_times": {"this_property": ["r²SCAN single point with independent-particle optics (8 atoms, 480 k-points, 240-point k-mesh for the optics, 118 bands, k·p interpolation between the k-points): 1.7 min on 4 vCPUs (AMD EPYC)."]}}